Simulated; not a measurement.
{"subject": "A step of wet etching: the Si–N bond of Si(OH)₃–NH₂, attacked in water by H₂SO₄, with 3 further water molecules", "context": "The cluster is a free molecule that stands for one site of silicon nitride, with no lattice to hold it. The etchant is met in hot sulfuric acid. Clusters and etchants are crossed systematically, so this needn't be a workable etch, and one step's rate isn't a film's etch rate.", "cluster_smiles": "O[Si:1](O)(O)[NH2:2]", "etchant_smiles": "[OH:3]S(O)(=O)=O", "numbered_atoms": "1 is the centre, 2 leaves it, and 3 or an atom like it attacks. Protons on N, O, S and halogens are free to move, so the names are of the starting forms.", "total_charge": 0, "method": {"search": "A learned potential (OrbMol-v2), with a correction for the solvent that we fitted to DFT, searched at random for the complexes, intermediates and saddles, with protons passing directly or by way of the other molecules. It kept only paths on which the named etchant breaks the named bond, though a water may bind the centre too, and which leave the cluster's other bonds whole. So an attack by another of the molecules, on another bond or on a capping group may be faster. Most of that search ran on a quicker network that we taught to copy the potential, which then refined the lowest. All structures are closed shells, so no path by way of radicals, or of the solid's own electrons and holes, was searched.", "structures_and_vibrations": "B3LYP-D4 in PySCF, in a C-PCM continuum of water with SMD's radii (but at least 2 Å for metals), then converged the lowest candidates, followed each saddle downhill to both its ends by relaxations in short steps, and gave the vibrations, by differences of its forces. Its basis is def2-SVP on H to F, and def2-TZVP on heavier atoms without the main groups' f functions, with diffuse functions on N, chalcogens and halogens. Every structure, vibration and energy here is from DFT or beyond. ", "energies": "Final energies are single points by PySCF, in the def2-TZVPD basis with density fitting, in SMD's continuum of water at 25 °C, with SMD18's radii for Br and I and at least 2 Å for each metal. Elements past Kr have def2's scalar-relativistic core potentials, and there is no other relativity, no spin–orbit coupling and no counterpoise correction. The second continuum is C-PCM, with 1.2 times the van der Waals radii (1.32 Å for H, and at least 2.4 Å for metals) and no surface tensions. The values in a vacuum are on the same structures. There most ions with two or more negative charges don't bind their last electrons, which only the basis holds in. CCSD(T) is a composite estimate of its basis limit in a vacuum, with ωB97M-V's solvation energy added: Hartree–Fock in quadruple zeta, MP2's correlation extrapolated from triple and quadruple zeta (both by PySCF), and Psi4's DLPNO-CCSD(T) less its local MP2 in triple zeta, with its normal cut-offs, but for a tight one on pairs and looser ones on triples. The bases are jun-cc-pV(n+d)Z for H, B to F and Al to Cl, cc-pwCVnZ for the d block, and aug-cc-pwCVnZ less its highest diffuse shell for the heavier p block, with core potentials from Cu on. The d block's outer cores and the heavier p block's d shells are correlated, and other cores are frozen. On 14 small reactions of ours, the local approximation was 0.014 eV (0.6% of their mean size) from canonical CCSD(T) on average, and at most 0.04 eV (3%), and bound every complex a little too weakly.", "charges_and_bond_orders": "Charges, Wiberg's bond orders (both in intrinsic atomic orbitals) and frontier levels are ωB97M-V's in SMD. Atoms are numbered by their lines in that point's own structure, and angles are in degrees.", "free_energies": "A free energy adds to each method's energy the zero-point and thermal terms of a rigid rotor and harmonic oscillator, with Grimme's free-rotor entropy for soft modes, at 1 mol/L. Each state is the lowest arrangement that was found for it, with no symmetry number or entropy of conformers, so values are for one bond. Changes of conformer and of hydrogen bonds, the moves of protons away from an intermediate's centre or within the reactants' and products' complexes, and a metal's uptake of water are all taken to be fast.", "barriers_and_rates": "The barrier is the largest rise in free energy along the path, from the separate reactants, their complex, or any intermediate that is reached before that rise's top. B3LYP-D4, with estimated thermal terms, judges which minima off the path are so reached. But where such a minimum seemed deep enough to raise the barrier, and its way in lay within about 30 kJ/mol of that top, ωB97M-V at 25 °C settles it for all methods. Every method's barrier is along the path that is lowest by ωB97M-V, which needn't be its own lowest. Rates are Eyring's, with no tunnelling or recrossing. The continuum is that of pure water at 25 °C at every temperature, which is a rough stand-in for a hot or concentrated bath, and its own entropy is counted in the energy. Bringing molecules together costs a gas's entropy here, so a barrier from the separate reactants probably grows too fast with temperature, by roughly 15 kJ/mol in 100 K, and these rates give no reliable activation energy."}, "known_errors": "These calculations missed their check against measurements, in every method. On 31 measured rates of molecules in water, ωB97M-V's barriers are 13 kJ/mol (17%) off on average, which is over a hundredfold in rate. It orders 49 of 53 clearly different pairs of molecules' rates rightly, but its differences are about as far off as the measured ones are large. Against 19 etch rates of Si, Ge and their compounds, each taken as one site's barrier, it's 27 kJ/mol (30%) off, and orders only 16 of 21 clear pairs rightly, so it doesn't predict selectivities. Its 22 activation energies are 30 kJ/mol (51%) too low on average. No molecule tested an oxidation, fluoride's attack on Si, or any bond of Si or Ge but Si–O, and nothing tested HfO₂, ZrO₂, a low-k film or any III–V compound but AlN. For Si–N bonds, ωB97M-V's barriers are 38 kJ/mol (40%) too low on average against six etch rates of silicon nitride, and they wrongly make it faster than silica in dilute HF. In our own tests, three new searches in place of the one, with an earlier and less thorough way of following them up, moved 102 barriers by 4 kJ/mol (6%) on average, 13 of them by over 10, and by at most 26. Converging and vibrating the structures again in a triple-zeta basis on every atom moved 21 smaller cases' barriers by 1.2 kJ/mol (1.4%) on average, and by at most 4. The forces leave out the grid's response. Adding it, on a finer grid, moved 34 structures' free energies by 0.3 kJ/mol on average (0.4% of a typical barrier), and by at most 3.", "separate_reactants": {"about": "The zero of every level is the cluster alone at 1 mol/L, and the etchant together with its waters at 1 mol/L, each in the continuum. That leaves out the coming together of HSO₄⁻ and H₃O⁺ from a dilute bath, whose free energy is +21 kJ/mol by ωB97M-V at 1 mol/L, from three waters round each.", "cluster": {"centre": "Si2", "centre's_charge": 1.91, "centre's_neighbours": [{"atoms": "Si2–N1", "group": "NH₂, which leaves", "length_ang": 1.694, "bond_order": 0.83, "charge": -1.07, "hydrogen_bonds_accepted": 0}, {"atoms": "Si2–O3", "group": "OH", "length_ang": 1.649, "bond_order": 0.73, "charge": -0.92, "hydrogen_bonds_accepted": 0, "angle_from_the_leaving_atom": 118}, {"atoms": "Si2–O4", "group": "OH", "length_ang": 1.646, "bond_order": 0.74, "charge": -0.92, "hydrogen_bonds_accepted": 0, "angle_from_the_leaving_atom": 104}, {"atoms": "Si2–O5", "group": "OH", "length_ang": 1.644, "bond_order": 0.73, "charge": -0.92, "hydrogen_bonds_accepted": 0, "angle_from_the_leaving_atom": 111}], "highest_filled_eV": -10.012, "lowest_empty_eV": 0.642}, "etchant_with_its_waters": {"molecules": "HSO₄⁻ + H₃O⁺ + 2 H₂O", "highest_filled_eV": -10.471, "imaginary_modes_counted_as_real_per_cm": ["7i"]}}, "mechanism": "associative: the centre takes a new group, and the bond breaks afterwards", "lowest_path_found": [{"point": "the reactants' complex", "molecules": "SiH₆NO₃⁺ + HSO₄⁻ + 3 H₂O", "free_energy_at_25_C_kJ_per_mol": {"ωB97M-V": -23.5, "PBE0-D3(BJ)": -28.7, "r²SCAN-D4": -30.4, "LC-ωPBE-D3(BJ)": -22.9, "ωB97M-V in C-PCM": -37.2}, "energy_without_thermal_terms_by_ωB97M-V_kJ_per_mol": -96.1, "centre": "Si2", "centre's_charge": 1.94, "centre's_neighbours": [{"atoms": "Si2–N5", "group": "NH₃, which leaves", "length_ang": 1.829, "bond_order": 0.55, "charge": -0.79, "hydrogen_bonds_accepted": 0}, {"atoms": "Si2–O1", "group": "OH", "length_ang": 1.619, "bond_order": 0.79, "charge": -0.91, "hydrogen_bonds_accepted": 1, "angle_from_the_leaving_atom": 107}, {"atoms": "Si2–O3", "group": "OH", "length_ang": 1.614, "bond_order": 0.81, "charge": -0.92, "hydrogen_bonds_accepted": 0, "angle_from_the_leaving_atom": 103}, {"atoms": "Si2–O4", "group": "OH", "length_ang": 1.609, "bond_order": 0.82, "charge": -0.93, "hydrogen_bonds_accepted": 0, "angle_from_the_leaving_atom": 101}]}, {"point": "saddle 1", "what": "Between the two ends of its descents, Si2–O10 forms and H21 moves from O6 to O12.", "unstable_mode_per_cm": "118i", "that_mode_mostly_changes": ["Si2–O10"], "free_energy_at_25_C_kJ_per_mol": {"ωB97M-V": -21.0, "PBE0-D3(BJ)": -19.3, "r²SCAN-D4": -23.4, "LC-ωPBE-D3(BJ)": -19.4, "ωB97M-V in C-PCM": -35.2}, "energy_without_thermal_terms_by_ωB97M-V_kJ_per_mol": -92.9, "centre": "Si2", "centre's_charge": 1.88, "centre's_neighbours": [{"atoms": "Si2–N5", "group": "NH₃, which leaves", "length_ang": 1.872, "bond_order": 0.5, "charge": -0.78, "hydrogen_bonds_accepted": 0}, {"atoms": "Si2–O1", "group": "OH", "length_ang": 1.636, "bond_order": 0.75, "charge": -0.91, "hydrogen_bonds_accepted": 1, "angle_from_the_leaving_atom": 94}, {"atoms": "Si2–O3", "group": "OH", "length_ang": 1.637, "bond_order": 0.76, "charge": -0.91, "hydrogen_bonds_accepted": 0, "angle_from_the_leaving_atom": 94}, {"atoms": "Si2–O4", "group": "OH", "length_ang": 1.619, "bond_order": 0.79, "charge": -0.92, "hydrogen_bonds_accepted": 0, "angle_from_the_leaving_atom": 94}, {"atoms": "Si2–O10", "group": "O(S)", "length_ang": 2.254, "bond_order": 0.24, "charge": -0.97, "hydrogen_bonds_accepted": 0, "angle_from_the_leaving_atom": 177}], "other_changing_bonds": [{"atoms": "O6–H21", "length_ang": 1.061, "bond_order": 0.6}, {"atoms": "O12–H21", "length_ang": 1.443, "bond_order": 0.24}]}, {"point": "intermediate 1", "what": "an adduct", "molecules": "SiH₆NSO₇⁻ + H₃O⁺ + 2 H₂O", "free_energy_at_25_C_kJ_per_mol": {"ωB97M-V": -34.9, "PBE0-D3(BJ)": -37.0, "r²SCAN-D4": -41.3, "LC-ωPBE-D3(BJ)": -37.0, "ωB97M-V in C-PCM": -36.0}, "energy_without_thermal_terms_by_ωB97M-V_kJ_per_mol": -119.7, "centre": "Si2", "centre's_charge": 1.86, "centre's_neighbours": [{"atoms": "Si2–N5", "group": "NH₃, which leaves", "length_ang": 1.938, "bond_order": 0.44, "charge": -0.76, "hydrogen_bonds_accepted": 0}, {"atoms": "Si2–O1", "group": "OH", "length_ang": 1.681, "bond_order": 0.67, "charge": -0.88, "hydrogen_bonds_accepted": 1, "angle_from_the_leaving_atom": 87}, {"atoms": "Si2–O3", "group": "OH", "length_ang": 1.669, "bond_order": 0.7, "charge": -0.89, "hydrogen_bonds_accepted": 1, "angle_from_the_leaving_atom": 88}, {"atoms": "Si2–O4", "group": "OH", "length_ang": 1.655, "bond_order": 0.73, "charge": -0.91, "hydrogen_bonds_accepted": 0, "angle_from_the_leaving_atom": 87}, {"atoms": "Si2–O10", "group": "O(S)", "length_ang": 1.815, "bond_order": 0.51, "charge": -0.96, "hydrogen_bonds_accepted": 0, "angle_from_the_leaving_atom": 177}]}, {"point": "saddle 2", "what": "Between the two ends of its descents, Si2–N5 breaks, H14 moves from O1 to N5 and H21 moves from O11 to O1.", "unstable_mode_per_cm": "80i", "that_mode_mostly_changes": ["Si2–N5", "N5–H14"], "free_energy_at_25_C_kJ_per_mol": {"ωB97M-V": -8.0, "PBE0-D3(BJ)": -7.2, "r²SCAN-D4": -11.8, "LC-ωPBE-D3(BJ)": -3.7, "ωB97M-V in C-PCM": -20.7}, "energy_without_thermal_terms_by_ωB97M-V_kJ_per_mol": -69.6, "centre": "Si2", "centre's_charge": 1.93, "centre's_neighbours": [{"atoms": "Si2–N5", "group": "NH₃, which leaves", "length_ang": 2.912, "bond_order": 0.08, "charge": -0.86, "hydrogen_bonds_accepted": 0}, {"atoms": "Si2–O1", "group": "OH", "length_ang": 1.647, "bond_order": 0.7, "charge": -0.87, "hydrogen_bonds_accepted": 1, "angle_from_the_leaving_atom": 75}, {"atoms": "Si2–O3", "group": "OH", "length_ang": 1.628, "bond_order": 0.77, "charge": -0.92, "hydrogen_bonds_accepted": 0, "angle_from_the_leaving_atom": 77}, {"atoms": "Si2–O4", "group": "OH", "length_ang": 1.625, "bond_order": 0.78, "charge": -0.9, "hydrogen_bonds_accepted": 0, "angle_from_the_leaving_atom": 78}, {"atoms": "Si2–O10", "group": "O(S)", "length_ang": 1.674, "bond_order": 0.65, "charge": -0.95, "hydrogen_bonds_accepted": 0, "angle_from_the_leaving_atom": 175}], "other_changing_bonds": [{"atoms": "N5–H14", "length_ang": 2.306, "bond_order": 0}]}, {"point": "the products' complex", "molecules": "SiH₃SO₇⁻ + NH₄⁺ + 3 H₂O", "free_energy_at_25_C_kJ_per_mol": {"ωB97M-V": -81.9, "PBE0-D3(BJ)": -82.1, "r²SCAN-D4": -85.3, "LC-ωPBE-D3(BJ)": -79.9, "ωB97M-V in C-PCM": -96.3}, "energy_without_thermal_terms_by_ωB97M-V_kJ_per_mol": -150.2, "centre": "Si2", "centre's_charge": 1.94, "centre's_neighbours": [{"atoms": "Si2–N5", "group": "NH₄, which leaves", "length_ang": 4.564, "bond_order": 0, "charge": -0.61, "hydrogen_bonds_accepted": 0}, {"atoms": "Si2–O1", "group": "OH", "length_ang": 1.618, "bond_order": 0.79, "charge": -0.94, "hydrogen_bonds_accepted": 0}, {"atoms": "Si2–O3", "group": "OH", "length_ang": 1.617, "bond_order": 0.79, "charge": -0.94, "hydrogen_bonds_accepted": 0}, {"atoms": "Si2–O4", "group": "OH", "length_ang": 1.629, "bond_order": 0.76, "charge": -0.91, "hydrogen_bonds_accepted": 0}, {"atoms": "Si2–O10", "group": "O(S)", "length_ang": 1.679, "bond_order": 0.63, "charge": -0.96, "hydrogen_bonds_accepted": 0}]}], "barrier": {"at_25_C_kJ_per_mol": {"ωB97M-V": 26.8, "PBE0-D3(BJ)": 29.8, "r²SCAN-D4": 29.5, "LC-ωPBE-D3(BJ)": 33.3, "ωB97M-V in C-PCM": 16.6}, "range_over_the_methods_kJ_per_mol": 16.7, "that_range_as_percent_of_ωB97M-V's_barrier": 62, "by_ωB97M-V_it_runs": "from intermediate 1 to saddle 2", "its_parts_by_ωB97M-V_kJ_per_mol": {"energy_in_a_vacuum": -2.5, "the_continuum": 52.5, "zero_point_energy": -16.8, "thermal_enthalpy": 5.3, "minus_T_times_entropy": -11.7}, "the_same_rise_by_the_structures'_B3LYP-D4_kJ_per_mol": 19.0}, "rates": [{"celsius": 25, "barrier_by_ωB97M-V_kJ_per_mol": 26.8, "log10_of_the_rate_per_second_with_1_mol_per_L_of_etchant_with_its_parts_together": {"ωB97M-V": 8.1, "PBE0-D3(BJ)": 7.6, "r²SCAN-D4": 7.6, "LC-ωPBE-D3(BJ)": 7.0, "ωB97M-V in C-PCM": 9.9}}, {"celsius": 80, "barrier_by_ωB97M-V_kJ_per_mol": 25.2, "log10_of_the_rate_per_second_with_1_mol_per_L_of_etchant_with_its_parts_together": {"ωB97M-V": 9.1, "PBE0-D3(BJ)": 8.7, "r²SCAN-D4": 8.7, "LC-ωPBE-D3(BJ)": 8.2, "ωB97M-V in C-PCM": 10.5}}, {"celsius": 160, "barrier_by_ωB97M-V_kJ_per_mol": 22.8, "log10_of_the_rate_per_second_with_1_mol_per_L_of_etchant_with_its_parts_together": {"ωB97M-V": 10.2, "PBE0-D3(BJ)": 9.8, "r²SCAN-D4": 9.9, "LC-ωPBE-D3(BJ)": 9.4, "ωB97M-V in C-PCM": 11.1}}], "other_minima": [{"point": "intermediate 2", "what": "an adduct", "molecules": "SiH₇NSO₇ + 3 H₂O", "free_energy_at_25_C_kJ_per_mol": {"ωB97M-V": -22.7, "PBE0-D3(BJ)": -21.6, "r²SCAN-D4": -24.9, "LC-ωPBE-D3(BJ)": -23.9, "ωB97M-V in C-PCM": -35.2}, "energy_without_thermal_terms_by_ωB97M-V_kJ_per_mol": -96.6, "centre": "Si2", "centre's_charge": 1.88, "centre's_neighbours": [{"atoms": "Si2–N5", "group": "NH₃, which leaves", "length_ang": 1.919, "bond_order": 0.47, "charge": -0.77, "hydrogen_bonds_accepted": 0}, {"atoms": "Si2–O1", "group": "OH", "length_ang": 1.646, "bond_order": 0.75, "charge": -0.91, "hydrogen_bonds_accepted": 0, "angle_from_the_leaving_atom": 88}, {"atoms": "Si2–O3", "group": "OH₂", "length_ang": 1.851, "bond_order": 0.46, "charge": -0.73, "hydrogen_bonds_accepted": 0, "angle_from_the_leaving_atom": 179}, {"atoms": "Si2–O4", "group": "OH", "length_ang": 1.646, "bond_order": 0.75, "charge": -0.91, "hydrogen_bonds_accepted": 0, "angle_from_the_leaving_atom": 88}, {"atoms": "Si2–O10", "group": "O(S)", "length_ang": 1.695, "bond_order": 0.61, "charge": -0.96, "hydrogen_bonds_accepted": 0, "angle_from_the_leaving_atom": 91}]}], "ways_into_side_wells": [{"from": "intermediate 1", "to": "intermediate 2", "point": "saddle 3", "what": "Between the two ends of its descents, H19 moves from O11 to O1.", "unstable_mode_per_cm": "543i", "that_mode_mostly_changes": ["O11–H19", "O1–H19"], "free_energy_at_25_C_kJ_per_mol": {"ωB97M-V": -7.0, "PBE0-D3(BJ)": -8.5, "r²SCAN-D4": -15.3, "LC-ωPBE-D3(BJ)": -9.6, "ωB97M-V in C-PCM": -18.7}, "energy_without_thermal_terms_by_ωB97M-V_kJ_per_mol": -77.6, "centre": "Si2", "centre's_charge": 1.87, "centre's_neighbours": [{"atoms": "Si2–N5", "group": "NH₃, which leaves", "length_ang": 1.945, "bond_order": 0.44, "charge": -0.77, "hydrogen_bonds_accepted": 0}, {"atoms": "Si2–O1", "group": "OH₂", "length_ang": 1.716, "bond_order": 0.58, "charge": -0.8, "hydrogen_bonds_accepted": 0, "angle_from_the_leaving_atom": 87}, {"atoms": "Si2–O3", "group": "OH", "length_ang": 1.652, "bond_order": 0.74, "charge": -0.91, "hydrogen_bonds_accepted": 0, "angle_from_the_leaving_atom": 87}, {"atoms": "Si2–O4", "group": "OH", "length_ang": 1.638, "bond_order": 0.78, "charge": -0.93, "hydrogen_bonds_accepted": 0, "angle_from_the_leaving_atom": 88}, {"atoms": "Si2–O9", "group": "O(S)", "length_ang": 1.815, "bond_order": 0.51, "charge": -0.95, "hydrogen_bonds_accepted": 0, "angle_from_the_leaving_atom": 177}], "other_changing_bonds": [{"atoms": "O1–H19", "length_ang": 1.19, "bond_order": 0.43}, {"atoms": "O11–H19", "length_ang": 1.227, "bond_order": 0.4}]}], "net_reaction": {"about": "That bond's reaction with the neutral reagent, between separate molecules in the continuum with no explicit water, each at 1 mol/L but for water, which is pure. Against eight measured equilibria, ωB97M-V's net reactions are 28 kJ/mol (109%) too favourable for the four in which HF replaces a borate's OH, and 6 (47%) off on average for the rest.", "smiles": "N[Si](O)(O)O + O=S(=O)(O)O >> N + O=S(=O)(O)O[Si](O)(O)O", "free_energy_at_25_C_kJ_per_mol": {"ωB97M-V": -30.0, "PBE0-D3(BJ)": -27.9, "r²SCAN-D4": -32.2, "LC-ωPBE-D3(BJ)": -28.2, "CCSD(T)": -31.8, "ωB97M-V in C-PCM": -35.7}, "energy_without_thermal_terms_by_ωB97M-V_kJ_per_mol": -39.6}, "other_saddles_or_held_points": {"about": "These are the structures' own B3LYP-D4 energies, with no thermal terms, above the reactants' complex. None is on the paths above.", "list": [{"between": ["the products' complex", "intermediate 2"], "is_a_saddle": true, "energy_kJ_per_mol": 48.5, "changing_bonds_ang": ["Si–N 2.52", "O–H 1.46", "O–H 1.05"]}]}, "starts_in_the_search": 9481, "series": ["Si–NH₂, with NH₂ or OH on the centre, in which what changes is the number of OH groups on the centre", "Si(OH)₃ bound to N, in which what changes is the group that leaves", "M(OH)₃–NH₂, in which what changes is the element M", "Si(OH)₃–NH₂ with each etchant"], "structures_ang": {"the separate cluster": ["N -0.417 1.092 0.897", "Si 0.075 -0.104 -0.197", "O 1.586 -0.743 -0.027", "O -1.065 -1.280 -0.042", "O 0.206 0.508 -1.717", "H -0.840 0.843 1.788", "H 0.068 1.985 0.951", "H 1.810 -1.150 0.822", "H -0.874 -2.156 -0.409", "H -0.549 1.004 -2.066"], "the reactants' complex": ["O 1.009 1.411 0.776", "Si 1.496 -0.126 0.913", "O 0.412 -1.082 1.631", "O 2.193 -0.683 -0.426", "N 2.901 -0.146 2.083", "O -2.658 1.424 -0.622", "S -2.531 0.953 0.875", "O -3.865 1.083 1.418", "O -1.533 1.817 1.521", "O -2.056 -0.448 0.833", "O -1.679 -2.026 -1.433", "O -0.407 1.717 -1.821", "O 0.481 -0.801 -2.449", "H 0.113 1.652 1.137", "H -0.546 -0.921 1.420", "H 1.631 -0.774 -1.251", "H 2.633 0.178 3.023", "H 3.680 0.456 1.778", "H 0.246 1.917 -1.126", "H 0.718 -1.131 -3.330", "H -1.743 1.516 -1.095", "H -1.516 -2.920 -1.095", "H -0.106 0.849 -2.185", "H -1.873 -1.486 -0.635", "H -0.301 -1.339 -2.141", "H 3.298 -1.090 2.202"], "saddle 1": ["O 0.480 0.780 1.597", "Si 0.665 -0.796 1.199", "O 0.017 -1.943 2.170", "O 1.167 -1.178 -0.292", "N 2.369 -0.940 1.960", "O -2.778 0.838 -0.968", "S -2.521 0.249 0.454", "O -3.764 -0.380 0.842", "O -2.105 1.353 1.330", "O -1.404 -0.722 0.309", "O 1.153 2.546 -0.499", "O -0.709 1.516 -2.198", "O -0.163 -1.153 -2.651", "H -0.444 1.138 1.596", "H -0.914 -2.164 2.017", "H 0.577 -1.177 -1.084", "H 2.363 -0.760 2.971", "H 3.033 -0.274 1.548", "H -0.003 1.890 -1.608", "H 0.375 -1.515 -3.373", "H -1.892 1.167 -1.449", "H 1.060 1.962 0.284", "H -0.389 0.628 -2.475", "H 2.067 2.422 -0.798", "H -1.017 -1.611 -2.712", "H 2.776 -1.874 1.830"], "intermediate 1": ["O 0.756 -0.743 -1.059", "Si 1.036 0.881 -0.728", "O -0.099 1.642 0.231", "O 2.244 1.721 -1.486", "N -0.077 1.294 -2.260", "O 0.718 0.418 2.604", "S 1.857 -0.261 1.971", "O 3.077 -0.212 2.756", "O 1.504 -1.637 1.555", "O 2.158 0.518 0.652", "O -1.029 -2.613 1.639", "O -1.718 -1.583 -0.567", "O -2.687 0.709 0.019", "H 1.172 -1.348 -0.414", "H 0.049 1.505 1.190", "H 3.085 1.758 -1.008", "H 0.320 0.926 -3.131", "H -0.185 2.304 -2.392", "H -2.202 -0.694 -0.365", "H -1.828 1.192 0.096", "H -0.109 -2.252 1.712", "H -1.513 -2.253 2.399", "H -0.810 -1.307 -0.902", "H -1.515 -2.028 0.355", "H -3.179 1.156 -0.688", "H -1.022 0.906 -2.179"], "saddle 2": ["O 0.151 -0.974 -1.133", "Si 0.789 0.536 -0.974", "O -0.294 1.750 -1.054", "O 2.146 0.790 -1.829", "N -0.177 0.399 -3.717", "O 1.270 0.422 3.006", "S 1.089 1.356 1.903", "O -0.294 1.838 1.774", "O 2.068 2.421 1.858", "O 1.341 0.457 0.604", "O -1.161 -1.984 0.928", "O -2.411 0.062 1.781", "O 0.597 -2.238 2.745", "H -0.174 -1.171 -2.028", "H -0.634 2.054 -0.190", "H 2.074 0.718 -2.793", "H 0.158 -0.195 -4.481", "H -0.010 1.364 -4.011", "H -3.078 0.393 1.159", "H 1.377 -2.740 2.459", "H -0.680 -1.674 0.103", "H -0.435 -2.142 1.653", "H -1.708 0.754 1.807", "H -1.719 -1.174 1.253", "H 0.909 -1.311 2.871", "H -1.194 0.289 -3.695"], "the products' complex": ["O 1.779 2.263 -0.394", "Si 0.336 1.845 -0.996", "O 0.298 0.488 -1.874", "O -0.223 2.993 -2.006", "N -1.622 -2.277 -0.985", "O -2.668 1.886 1.654", "S -2.092 1.075 0.602", "O -1.812 -0.306 1.034", "O -2.791 1.122 -0.670", "O -0.645 1.714 0.361", "O 0.746 -1.059 1.785", "O 1.168 -1.802 -0.796", "O 2.479 1.070 1.874", "H 2.090 1.829 0.454", "H -2.019 -3.196 -0.760", "H -0.265 3.911 -1.699", "H -2.022 -1.942 -1.868", "H -1.831 -1.594 -0.225", "H 2.021 -2.206 -1.017", "H 0.690 -0.349 -1.508", "H 0.724 -1.693 2.518", "H -0.188 -0.784 1.637", "H 1.170 -1.637 0.180", "H 1.884 0.281 1.912", "H 3.379 0.708 1.855", "H -0.588 -2.341 -1.070"], "intermediate 2": ["O 1.340 1.499 1.726", "Si 1.267 0.206 0.709", "O -0.240 -0.430 1.576", "O 2.050 -1.231 0.891", "N 2.836 0.886 -0.162", "O -0.713 0.524 -2.828", "S 0.315 -0.234 -2.124", "O -0.056 -1.630 -1.894", "O 1.648 -0.090 -2.693", "O 0.353 0.460 -0.695", "O -2.843 1.401 -1.224", "O -2.181 1.229 1.405", "O -1.163 -2.568 0.443", "H 0.698 1.550 2.449", "H -0.604 -1.310 1.215", "H 1.602 -1.953 1.355", "H 3.674 0.802 0.422", "H 3.021 0.393 -1.044", "H -1.038 0.218 1.553", "H -0.727 -3.396 0.701", "H -2.119 1.079 -1.806", "H -3.607 0.848 -1.449", "H -2.976 0.961 1.891", "H -2.451 1.272 0.448", "H -0.827 -2.365 -0.460", "H 2.739 1.878 -0.400"], "saddle 3": ["O -0.114 -0.627 -1.393", "Si 1.017 -0.534 -0.106", "O 1.566 -1.974 0.489", "O 1.613 0.946 0.264", "N 2.413 -0.665 -1.454", "O -1.405 0.743 2.880", "S -1.547 0.330 1.482", "O -1.565 1.494 0.581", "O -0.289 -0.519 1.154", "O -2.699 -0.554 1.273", "O -1.212 1.414 -2.038", "O -2.135 -2.141 -0.900", "O 0.975 2.201 2.607", "H -0.910 -1.259 -1.250", "H 1.081 -2.317 1.254", "H 1.329 1.394 1.101", "H 3.350 -0.645 -1.037", "H 2.376 0.109 -2.125", "H -0.591 0.382 -1.807", "H 2.349 -1.531 -1.998", "H -1.472 1.641 -1.102", "H -0.611 2.115 -2.344", "H -2.811 -2.090 -1.594", "H -2.511 -1.656 -0.127", "H 0.156 1.758 2.919", "H 1.647 1.985 3.272"]}, "run_times": ["search by a learned potential (OrbMol-v2) plus a model of solvation (26 atoms): 795 s on 32 vCPUs (AMD EPYC).", "convergence of saddles, with the descents to their ends, by B3LYP-D4 in C-PCM water, in PySCF, 4 runs (26 atoms): 407 to 912 s each on 8 vCPUs (AMD EPYC).", "relaxation of the lowest candidates by B3LYP-D4 in C-PCM water, in PySCF, 5 runs (26 atoms): 379 to 1,112 s each on 8 vCPUs (AMD EPYC, Intel Xeon).", "vibrations by B3LYP-D4 in C-PCM water, in PySCF, 11 runs (13 to 26 atoms): 125 to 1,200 s each on 16 vCPUs (AMD EPYC, Intel Xeon).", "def2-TZVPD single points in PySCF, in four functionals in SMD water, and in ωB97M-V also in C-PCM and a vacuum, 9 runs (26 atoms): 473 to 772 s each on 8 vCPUs (AMD EPYC, Intel Xeon).", "search by a learned potential (OrbMol-v2) plus a model of solvation, 3 runs (4 to 10 atoms): 14 to 237 s each on 4 vCPUs (AMD EPYC).", "relaxation of the lowest candidates by B3LYP-D4 in C-PCM water, in PySCF, 6 runs (4 to 16 atoms): 19 to 240 s each on 4 vCPUs (AMD EPYC, Intel Xeon).", "vibrations by B3LYP-D4 in C-PCM water, in PySCF, 3 runs (4 to 10 atoms): 12 to 106 s each on 4 vCPUs (AMD EPYC).", "search by a learned potential (OrbMol-v2) plus a model of solvation, 4 runs (13 to 16 atoms): 52 to 413 s each on 16 vCPUs (AMD EPYC, Intel Xeon).", "def2-TZVPD single points in PySCF, in four functionals in SMD water, and in ωB97M-V also in C-PCM and a vacuum, 6 runs (4 to 16 atoms): 14 to 279 s each on 4 vCPUs (AMD EPYC)."]}